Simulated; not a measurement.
{"formula": "MgNpBr6", "space_group": "C2/m", "property": "effective masses", "method": {"name": "r²SCAN+rVV10 without spin–orbit coupling or phonons, as the bare bands' conductivity masses, averaged over each edge's carriers at 300 K", "program": "The DFT code and BoltzTraP2 26.3.1"}, "notes": ["A carrier's mass is the harmonic mean over directions.", "The distance to the next band is the least at one k-point, among the states within 0.1 eV of the edge.", "The masses are averaged over magnetic domains.", "The moments are held in their order, which a real crystal may have lost at 300 K. Another order, even of nearly the same energy, can halve or double a heavy mass.", "Values are capped at 50 mₑ. A heavier mass is only rough, and the interpolation's noise can make it far too light.", "In reality an actinide's 5f bands are much changed by spin–orbit coupling and by correlation, which are left out, so the figures for any edge that is made of them are only a rough guide.", "The remaining notes are on the crystal's structure and ground state.", "A partly filled 5f shell has several states in r²SCAN, and a calculation can end in one that is up to 0.1 eV per atom above the lowest, with another gap and another ranking of the magnetic orders.", "The ground state's moments on neptunium are the spins alone, without the orbital moments that spin–orbit coupling brings. The real moments on neptunium, and their order, may be quite different, or they may vanish.", "r²SCAN puts the filled 5f levels of neptunium too high and the empty ones too low, so the real gap may be much wider than r²SCAN's, as it was by 1.5 to 2 eV in our tests of three dioxides.", "r²SCAN+rVV10 can choose the wrong magnetic order, or give one to a crystal that really has none."], "caution": "Some of these results are doubtful; see the notes after them.", "values": {"electron_mass_mₑ": 8.1, "electron_masses_by_direction_mₑ": {"along [101]": 2.8, "along [10−1]": "over 50", "along b": "over 50"}, "electron_mass_within_layers_mₑ": 5.5, "electron_density_of_states_mass_mₑ": 10, "effective_density_of_conduction_states_at_300_K_per_cm3": 8.2e+20, "distance_to_the_next_conduction_band_of_its_spin_eV": 0.01, "hole_mass_mₑ": 12, "hole_masses_by_direction_mₑ": {"at 10° from [101]": 7.7, "along b": 10, "at 10° from [10−1]": 29}, "hole_mass_within_layers_mₑ": 12, "hole_density_of_states_mass_mₑ": 8.4, "effective_density_of_valence_states_at_300_K_per_cm3": 6.2e+20, "distance_to_the_next_valence_band_of_its_spin_eV": 0.0}, "structure": {"cell": {"a": 6.722, "b": 11.662, "c": 6.722, "beta": 108.54}, "sites": [["Mg", "2a", 0, 0, 0], ["Np", "2d", 0, 0.5, 0.5], ["Br", "4i", 0.2507, 0, 0.7518], ["Br", "8j", 0.2381, 0.161, 0.2403]], "relaxed_in": "r²SCAN+rVV10", "starting_structure": "a calculated one from the Alexandria database"}, "ground_state": {"method": "r²SCAN+rVV10", "program": "dft", "energy_above_hull_meV_per_atom": 20, "magnetic_order": "antiferromagnetic"}, "notes_on_the_results": {"notes": ["Electrons: 2.82 mₑ along [101], 91 along [10−1] and 150 along b, with a harmonic mean of 8.07. Within the layers the mass runs from 2.82 mₑ along [101] to 91 along [10−1], with a harmonic mean of 5.47, or 5.34 with the heavier counted as 50. Their density-of-states mass, with all bands and valleys, is 10.2 mₑ. At the edge's own wavevector, the next band of its spin lies 0.10 eV higher. Among the states within 0.1 eV of the edge, that vertical distance falls to about 0.01 eV.", "HSE06 puts a band edge in another valley, so the masses may differ from these.", "The gap of these bands, 1.52 eV, is well under HSE06's, 2.76, so their edges may be other states than the real ones, or have other shapes.", "The magnetic cell is twice as large as the crystal's primitive cell. That folds the bands, so the next band can be the same one, brought from another wavevector."], "on_the_method": {"known_error": "We have no test on magnets or on bands as narrow as its electrons' and holes', whose masses depend strongly on the functional, and whose real carriers often hop as small polarons."}}, "run_times": {"this_property": ["r²SCAN+rVV10 single point with band energies, 4 runs (16 atoms, 90 k-points, spin-polarised): from 6.2 min (bands at 320 k-points) to 16 min (bands at 288 k-points) on 16 vCPUs (Intel Xeon), summing to 35 min.", "BoltzTraP2, band interpolation and Boltzmann transport (16 atoms, 20 bands, 311 irreducible k-points): 5 s on 4 vCPUs (AMD EPYC).", "Together these used 9.4 vCPU-hours."]}}